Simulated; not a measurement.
{"fragment": "CH3NH2", "formula": "CH5N", "face": "Ni(111)", "about": "Part of a network of reactions for the thermal atomic layer deposition of Ni on itself. The slab was cut from the crystal at rev-vdW-DF2's lattice (a = 3.497 Å), and is 6.1 Å thick, with its lowest 50% of atoms held. It's a magnet in rev-vdW-DF2, with up to 0.7 μB on an atom, and the learned potentials that proposed its structures take no spin. In rev-vdW-DF2's tests of this slab with Cl, CO and an adatom, a finer k-mesh than the energies' moved an energy of adsorption by up to 0.01 eV (0.8%), a wider cell (where the site was the same) by 0.007 eV (0.4%), and more held layers by 0.01 eV (0.6%), where the percentages are of those energies' mean size. r²SCAN+rVV10 makes the clean slab a stronger magnet than rev-vdW-DF2 does (0.81 μB an atom against 0.65), and can stand apart on it: counted from CH₄ and H₂, it puts a C atom 0.48 eV higher, against at most 0.13 on the pure metals without spin.", "method": "Plane-wave PAW DFT. rev-vdW-DF2 made the structures and vibrations, from starts that learned potentials proposed, and r²SCAN+rVV10, optB88-vdW and RPBE are single points on those structures. optB88-vdW is close kin to rev-vdW-DF2, so their agreement shows little, and RPBE has no dispersion, so it binds large fragments too weakly. A star marks what is adsorbed. Each fragment is alone in its cell on a clean face, where a film that grows is crowded and rough. Energies are electronic, with no zero-point energy unless they say so. The slab is Ni64, with its lowest 32 atoms held, in a cell of 0.85 nm² by 22.5 Å, with a dipole correction. Its k-mesh is 2×2 shifted for structures and 3×3 shifted for energies, which are extrapolated from a Gaussian smearing of 0.2 eV. Each energy had a search for lower electronic states. rev-vdW-DF2's also tested for a magnet, and the other methods have spin only where it found one. Free molecules and solids were relaxed in rev-vdW-DF2 too, in cells and meshes of their own, and each method has one cutoff for them and the slab. Atoms count as bonded within 1.22 times the sum of their covalent radii plus 0.1 Å, and hollows of different stacking aren't told apart. Wavenumbers are with the slab held still, so by the reduced mass the stretch of a bond to one of its atoms is too low, by up to about half where that atom is much the lighter.", "search": "The learned potential PET-MAD relaxed 40 starts, which were made by docking it at random sites. It then tried 16 changes to the lowest. Another learned potential relaxed 96 more starts. DFT relaxed 2 of the proposed structures.", "known_errors": ["Against 9 binding energies of H, O and small molecules on Ru, Rh and Ir, derived from measurements, the mean absolute error was 0.33 eV (29% of the mean size) in rev-vdW-DF2, 0.49 (43%) in r²SCAN+rVV10, 0.33 (29%) in optB88-vdW and 0.29 (25%) in RPBE. In rev-vdW-DF2, all of them were too strong. RPBE's error is mostly that of NH₃ and two alkanes, which it binds too weakly or not at all. In rev-vdW-DF2, 7 differences between them of over 0.2 eV (0.61 on average) were 25% off, and 100% had the right sign. So rev-vdW-DF2 missed our pass mark (0.2 eV and 25%, with differences under 50% off and 85% right in sign). Trends between faces are barely tested. No measured case had a halogen, a precursor or a large ligand, or was on Mo or a compound.", "A random 75 early fragments were searched again, about three times as hard and from another seed. In rev-vdW-DF2 that found a state over 0.1 eV lower (3% of a mean formation energy) in 6 of them, by at most 0.8 eV. The larger ones among them had had about 50 to 65 starts on PET-MAD, where later ones have 112."], "adsorption_energy_eV": {"reaction": "CH3NH2(g) → CH3NH2*", "rev-vdW-DF2": -1.15, "r²SCAN+rVV10": -1.24, "optB88-vdW": -1.18, "RPBE": -0.46, "range": "0.78 eV, 77% of their mean size (0.09 eV without RPBE)", "signs": "agree"}, "formation_energy_eV": {"reaction": "CH4(g) + NH3(g) → CH3NH2* + H2(g)", "rev-vdW-DF2": -0.11, "r²SCAN+rVV10": -0.1, "optB88-vdW": -0.16, "RPBE": 0.7, "range": "0.86 eV, 321% of their mean size (0.06 eV without RPBE)", "signs": "differ, but only by RPBE's"}, "desorption": {"about": "Whole, by detailed balance with an ideal gas, assuming that every collision sticks with no barrier, on 15 sites a nm². It may react sooner. The adsorbate's atoms vibrate harmonically on a rigid slab, with imaginary modes and those under 50 cm⁻¹ raised to that, which understates the entropy of what is loosely bound.", "°C": [200, 300, 400], "rev-vdW-DF2_zero_point_change_on_adsorbing_eV": 0.08, "free_energy_of_adsorption_at_10_Pa_eV": {"rev-vdW-DF2": [0.1, 0.35, 0.59], "r²SCAN+rVV10": [0.01, 0.25, 0.5], "optB88-vdW": [0.07, 0.31, 0.56], "RPBE": [0.79, 1.04, 1.28]}, "log10_rate_constant_per_s": {"rev-vdW-DF2": [5.3, 7.2, 8.5], "r²SCAN+rVV10": [4.3, 6.4, 7.8], "optB88-vdW": [4.9, 6.9, 8.2], "RPBE": [12.6, 13.2, 13.7], "range": [8.3, 6.8, 5.9], "range_without_RPBE": [1.0, 0.8, 0.7]}}, "in_rev-vdW-DF2": {"bonded": "N to 1 Ni", "bonds_to_the_slab_Å": {"N5–Ni(s)": [2.02]}, "own_bonds_Å": {"C1–H2": 1.1, "C1–H3": 1.1, "C1–H4": 1.1, "C1–N5": 1.48, "N5–H6": 1.03, "N5–H7": 1.03}, "bader_charge_e": 0.13, "bader_charges_e": {"C1": 0.3, "H2": 0.03, "H3": 0.03, "H4": 0.01, "N5": -0.97, "H6": 0.37, "H7": 0.37}, "work_function_eV": {"clean": 5.33, "with_it": 4.15}, "d_band_centre_of_the_bonded_atoms_when_clean_eV": -1.46, "moment_of_the_cell_μB": {"clean": 41.45, "with_it": 41.21}, "largest_move_of_a_slab_atom_Å": 0.18, "wavenumbers_cm-1": "63 81 96 196 227 340 546 967 972 998 1171 1286 1397 1435 1443 1572 2930 3005 3023 3319 3381", "structure_Å": "C1 0.00 0.00 3.00; H2 0.16 -1.06 2.74; H3 0.91 0.56 2.73; H4 -0.19 0.10 4.08; N5 -1.14 0.52 2.20; H6 -1.31 1.50 2.43; H7 -2.00 0.01 2.44; Ni(s) -1.04 0.48 0.18"}, "run_times": ["a search for a fragment's poses with the learned potential PET-MAD (71 atoms): 163 s on 16 vCPUs (AMD EPYC).", "relaxations with a learned potential, and not DFT (71 atoms): 15 s on one shared H100.", "rev-vdW-DF2 relaxation of a slab, 3 runs (64 to 71 atoms): 78 to 458 s each on 16 vCPUs (AMD EPYC, Intel Xeon).", "rev-vdW-DF2 single point on a slab, with a search for lower electronic states, 3 runs (64 to 71 atoms): 145 to 322 s each on 16 vCPUs (AMD EPYC, Intel Xeon).", "r²SCAN+rVV10 single point on a slab, with a search for lower electronic states, 2 runs (64 to 71 atoms): 550 to 635 s each on 16 vCPUs (AMD EPYC, Intel Xeon).", "optB88-vdW single point on a slab, with a search for lower electronic states, 2 runs (64 to 71 atoms): 158 to 624 s each on 16 vCPUs (AMD EPYC, Intel Xeon).", "RPBE single point on a slab, with a search for lower electronic states, 2 runs (64 to 71 atoms): 316 to 375 s each on 16 vCPUs (Intel Xeon).", "rev-vdW-DF2 force constants of an adsorbate by finite differences in the DFT code, 2 runs (71 atoms): 527 to 531 s each on 16 vCPUs (AMD EPYC)."]}